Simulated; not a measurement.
{"material": "Nb on AlP(110)", "family": "semiconductors under one contact", "design": {"semiconductor": "AlP", "face": "(110)", "contact": "Nb"}, "name": "Nb on AlP(110)", "semiconductor": "AlP", "semiconductor_face": "(110)", "contact": "Nb", "contact_structure": "bcc", "contact_space_group": "Im-3m", "spin": "none, so any magnetic order is left out", "terminating_element": null, "segregated_element": null, "method": "Periodic cells of alternating semiconductor and contact, each with two interfaces and its own orientation of the contact, which takes the strain. The learned potential PET-MAD chose each cell's endings and arrangement. Our DFT code then relaxed all but the semiconductor's middle in r²SCAN (PAW, 480 eV). A barrier joins r²SCAN's Fermi level to the bulk's HSE06 band edges through the electrostatic potential in that middle, with spin–orbit coupling in the valence edge. It and the interface energy are means of the cell's two interfaces. The interface energy is against the bulk semiconductor and the strained contact, whose strain energy is the learned potential's, at the chemical potentials given, and against the pure element for any added atoms. A relaxation has settled once its forces are under 0.12 eV/Å and the next step promises under 0.03 eV, or once they are under 0.35 eV/Å and two steps have gained under 0.03 eV.", "check_against_measurements": {"summary": "The calculated electron barriers were compared with 84 published values, for cleanly laid metals and a few silicides on 16 semiconductors, and their difference between two semiconductors under one contact was 0.42 eV off (root mean square), or 0.38 eV without two partly finished cases. Diamond, SiC, GaN and ZnO were then set aside, as their barriers had been 0.6 to 1.2 eV off in separate checks of changing the contact, and on the other eleven it was 0.30 eV off, against 0.58 eV for predicting none, with barriers that were 0.16 eV too low on average, and nearly 0.4 eV on ZnS, ZnTe and CdTe. The difference between two contacts on one III–V crystal was worse than predicting none, and so was that between two nitrides or other such compounds on Si or Ge. On Ge, counting a later comparison, six of the seven contacts that were calculated under 0.35 eV measure 0.49 to 0.60. The ordered alloys, InAs, GaSb, AlSb, AlP, BP, BAs, BeTe, CdSe, the polar faces of CdS, compound contacts on any of these but Si and Ge, hole barriers, interface energies and the effect of changing the face are unchecked.", "properties": {"electron barrier": {"bar": "missed, with an error in a change of 0.42 eV, against a bar of 0.40 and 1.50 for predicting no change, once two partly finished cases are counted", "least_change_taken_as_resolved": "0.45 eV"}}, "failed": {"a barrier's change between two contacts on one III–V crystal": "an error in a change of 0.22 eV, against a bar of 0.40 and 0.17 for predicting no change", "a barrier's change between two nitrides or other such compounds on Si or Ge": "an error in a change of 0.36 eV, against a bar of 0.40 and 0.26 for predicting no change"}}, "notes": ["every interface is clean and at 0 K; the search lets the outer 3 to 4 Å of each crystal mix, which for a reactive metal can take up most or all of the contact, as that may be only 11 Å thick", "the search is short and can miss the lowest arrangement, and the barriers have no image lowering or band bending", "the k-mesh is shifted to leave out the zone's centre, so states at a band's very edge aren't sampled; a negative barrier means that the Fermi level lies in the band, and its size is rough", "VASP supplied the band edges' small steps from the k-mesh to the true extrema, and the spin–orbit shift"], "caution": "Some of these results are doubtful; see the notes after them.", "electron_barrier_eV": 0.54, "hole_barrier_eV": 1.72, "hse06_band_gap_eV": 2.26, "interface_energy_J_per_m2": 0.47, "values_are": "means over the cells", "cells_without_a_result": 0, "barrier_standard_error_eV": 0.08, "barrier_standard_error_is": "from the difference between a cell's two interfaces", "chemical_potentials_against_the_elements_eV": {"Al": -0.75, "P": -0.75, "Nb": 0.0}, "cells": [{"contact_face": "(110)", "contact_strains_percent": [-4.3, -4.3], "area_angstrom2": 42.3, "formula": "Al22Nb34P26", "electron_barrier_eV": 0.56, "hole_barrier_eV": 1.7, "interface_energy_J_per_m2": 0.24, "rough_electron_barriers_at_the_semiconductors_upper_and_lower_faces_from_the_field_in_its_middle_eV": [0.64, 0.48], "k_mesh": [6, 4, 1], "largest_force_eV_per_angstrom": 0.057, "relaxation_settled": true, "thickest_mixed_layer_angstrom": 2.4, "contact_atoms": 34, "contact_atoms_over_3.6_angstrom_from_the_semiconductors": 14, "structure_from_the_learned_potential": {"lattice_angstrom": [[0.0, 5.472, 0.0], [-7.738, 0.0, 0.0], [2.587, 1.457, 36.485]], "species": ["Nb", "Nb", "Nb", "Nb", "Nb", "Nb", "P", "Nb", "Nb", "Nb", "Nb", "Nb", "Nb", "P", "P", "Al", "Al", "P", "Al", "Al", "P", "P", "Al", "P", "Al", "P", "Al", "P", "Al", "P", "Al", "P", "Al", "P", "Al", "P", "Al", "P", "Al", "P", "Al", "P", "Al", "P", "Al", "P", "Al", "P", "Al", "P", "P", "P", "Al", "Al", "Al", "P", "Al", "P", "Nb", "Nb", "Nb", "Nb", "P", "P", "Nb", "Nb", "Nb", "Nb", "Nb", "Nb", "Nb", "Nb", "Nb", "Nb", "Nb", "Nb", "Nb", "Nb", "Nb", "Nb", "Nb", "Nb"], "cartesian_positions_angstrom": [[-1.612, 3.025, -14.738], [-6.667, 1.12, -14.715], [-1.578, 0.268, -14.704], [-6.682, 3.876, -14.649], [-4.144, 4.835, -14.578], [-4.161, 2.102, -14.565], [-0.252, 2.093, -12.832], [-0.259, 4.778, -12.332], [-2.786, 1.114, -12.169], [-2.811, 3.86, -12.121], [-5.514, 0.37, -12.042], [-5.522, 3.116, -11.85], [-0.508, 2.135, -10.446], [-1.554, 5.318, -10.268], [-3.042, 2.334, -10.029], [-4.002, 4.985, -9.89], [-6.902, 4.839, -9.829], [-5.902, 1.613, -9.726], [-2.018, 2.805, -7.843], [-5.679, 2.687, -7.618], [-7.638, 3.981, -7.755], [-3.89, 4.232, -7.64], [-3.846, 0.061, -5.723], [-5.811, 1.315, -5.743], [-0.022, -0.022, -5.827], [-1.92, 1.404, -5.889], [-1.935, 2.736, -3.869], [-3.869, 4.104, -3.869], [-5.804, 2.736, -3.869], [0.0, 4.104, -3.869], [0.0, 0.0, -1.935], [-1.935, 1.368, -1.935], [-3.869, 0.0, -1.935], [-5.804, 1.368, -1.935], [-5.804, 2.736, 0.0], [0.0, 4.104, 0.0], [-1.935, 2.736, 0.0], [-3.869, 4.104, 0.0], [-3.869, 0.0, 1.935], [-5.804, 1.368, 1.935], [0.0, 0.0, 1.935], [-1.935, 1.368, 1.935], [-1.935, 2.736, 3.869], [-3.869, 4.104, 3.869], [-5.804, 2.736, 3.869], [0.0, 4.104, 3.869], [0.018, 0.002, 5.777], [-1.939, 1.331, 5.8], [-3.897, -0.003, 5.806], [-5.808, 1.395, 5.829], [-7.745, 4.101, 7.711], [-3.858, 4.091, 7.753], [-1.94, 2.764, 7.659], [-5.808, 2.686, 7.824], [-0.275, 5.454, 9.635], [-5.705, 1.161, 9.683], [-3.71, 5.356, 9.786], [-2.138, 1.852, 9.828], [-4.367, 2.251, 11.647], [-6.426, 5.04, 11.757], [-1.516, 3.533, 11.849], [-1.474, 0.77, 11.985], [-6.889, 2.242, 12.29], [-3.873, 5.031, 12.244], [-5.427, 0.834, 14.182], [-5.413, 3.561, 14.192], [-2.869, 1.689, 14.296], [-2.781, 4.418, 14.386], [-0.242, 5.373, 14.386], [-0.314, 2.647, 14.448], [-1.56, 0.803, 16.863], [-1.557, 3.54, 16.895], [-4.144, 2.614, 16.744], [-6.704, 1.72, 16.802], [-4.126, 5.353, 16.788], [-6.686, 4.461, 16.765], [-2.829, 1.696, 19.333], [-2.841, 4.438, 19.369], [-5.416, 3.537, 19.289], [-0.258, 2.634, 19.346], [-5.418, 0.801, 19.295], [-0.27, 5.375, 19.326]]}, "structure_relaxed_in_r2scan": {"lattice_angstrom": [[0.0, 5.472, 0.0], [-7.738, 0.0, 0.0], [2.68, 1.545, 36.533]], "species": ["Nb", "Nb", "Nb", "Nb", "Nb", "Nb", "P", "Nb", "Nb", "Nb", "Nb", "Nb", "Nb", "P", "P", "Al", "Al", "P", "Al", "Al", "P", "P", "Al", "P", "Al", "P", "Al", "P", "Al", "P", "Al", "P", "Al", "P", "Al", "P", "Al", "P", "Al", "P", "Al", "P", "Al", "P", "Al", "P", "Al", "P", "Al", "P", "P", "P", "Al", "Al", "Al", "P", "Al", "P", "Nb", "Nb", "Nb", "Nb", "P", "P", "Nb", "Nb", "Nb", "Nb", "Nb", "Nb", "Nb", "Nb", "Nb", "Nb", "Nb", "Nb", "Nb", "Nb", "Nb", "Nb", "Nb", "Nb"], "cartesian_positions_angstrom": [[-1.756, 2.924, -14.793], [-6.796, 0.994, -14.78], [-1.721, 0.151, -14.749], [-6.818, 3.752, -14.708], [-4.278, 4.696, -14.626], [-4.287, 1.959, -14.62], [-0.395, 1.972, -12.909], [-0.369, 4.637, -12.399], [-2.918, 1.011, -12.185], [-2.973, 3.749, -12.143], [-5.64, 0.254, -12.039], [-5.668, 2.983, -11.977], [-0.598, 2.039, -10.541], [-1.609, 5.132, -10.325], [-3.048, 2.214, -9.968], [-4.059, 5.117, -9.867], [-7.023, 4.84, -9.823], [-5.964, 1.629, -9.779], [-2.024, 2.813, -7.832], [-5.698, 2.659, -7.652], [-7.638, 3.972, -7.71], [-3.917, 4.211, -7.663], [-3.846, 0.052, -5.746], [-5.802, 1.321, -5.748], [-0.008, -0.022, -5.831], [-1.919, 1.404, -5.879], [-1.935, 2.736, -3.869], [-3.869, 4.104, -3.869], [-5.804, 2.736, -3.869], [0.0, 4.104, -3.869], [0.0, 0.0, -1.935], [-1.935, 1.368, -1.935], [-3.869, 0.0, -1.935], [-5.804, 1.368, -1.935], [-5.804, 2.736, 0.0], [0.0, 4.104, 0.0], [-1.935, 2.736, 0.0], [-3.869, 4.104, 0.0], [-3.869, 0.0, 1.935], [-5.804, 1.368, 1.935], [0.0, 0.0, 1.935], [-1.935, 1.368, 1.935], [-1.935, 2.736, 3.869], [-3.869, 4.104, 3.869], [-5.804, 2.736, 3.869], [0.0, 4.104, 3.869], [0.032, 0.008, 5.786], [-1.937, 1.328, 5.794], [-3.9, -0.004, 5.821], [-5.8, 1.41, 5.833], [-7.738, 4.092, 7.692], [-3.855, 4.106, 7.769], [-1.946, 2.768, 7.654], [-5.791, 2.68, 7.866], [-0.271, 5.383, 9.631], [-5.716, 1.083, 9.643], [-3.654, 5.382, 9.778], [-2.165, 1.926, 9.842], [-4.367, 2.188, 11.623], [-6.478, 5.021, 11.768], [-1.477, 3.487, 11.845], [-1.503, 0.69, 11.922], [-6.876, 2.215, 12.224], [-3.94, 4.933, 12.187], [-5.429, 0.77, 14.154], [-5.436, 3.518, 14.157], [-2.865, 1.671, 14.304], [-2.831, 4.384, 14.356], [-0.288, 5.318, 14.38], [-0.311, 2.592, 14.404], [-1.583, 0.769, 16.872], [-1.578, 3.498, 16.866], [-4.163, 2.559, 16.745], [-6.72, 1.69, 16.772], [-4.175, 5.301, 16.765], [-6.723, 4.432, 16.756], [-2.862, 1.669, 19.332], [-2.881, 4.404, 19.35], [-5.444, 3.506, 19.256], [-0.284, 2.593, 19.323], [-5.462, 0.77, 19.279], [-0.312, 5.331, 19.32]]}}, {"contact_face": "(100)", "contact_strains_percent": [1.5, -4.3], "area_angstrom2": 63.5, "formula": "Al32Nb48P40", "electron_barrier_eV": 0.64, "hole_barrier_eV": 1.61, "interface_energy_J_per_m2": 0.42, "rough_electron_barriers_at_the_semiconductors_upper_and_lower_faces_from_the_field_in_its_middle_eV": [0.34, 0.95], "depth_of_the_deepest_atom_whose_bonding_differs_from_the_bulks_angstrom": 3.7, "k_mesh": [4, 4, 1], "largest_force_eV_per_angstrom": 0.064, "relaxation_settled": true, "thickest_mixed_layer_angstrom": 0.0, "contact_atoms": 48, "contact_atoms_over_3.6_angstrom_from_the_semiconductors": 26, "structure_from_the_learned_potential": {"lattice_angstrom": [[3.869, 5.472, 0.0], [-7.738, 5.472, 0.0], [-1.573, 0.669, 35.835]], "species": ["Nb", "Nb", "Nb", "Nb", "Nb", "Nb", "Nb", "Nb", "Nb", "Nb", "Nb", "Nb", "P", "P", "P", "P", "P", "P", "P", "Al", "Al", "Al", "Al", "P", "Al", "P", "P", "Al", "P", "Al", "P", "Al", "P", "Al", "P", "Al", "P", "Al", "P", "Al", "P", "Al", "P", "Al", "P", "Al", "P", "Al", "P", "Al", "P", "Al", "P", "Al", "P", "Al", "P", "Al", "P", "Al", "P", "Al", "P", "Al", "P", "Al", "P", "Al", "P", "P", "P", "P", "Al", "Al", "Al", "Al", "Al", "Al", "P", "P", "P", "P", "P", "P", "Nb", "Nb", "Nb", "Nb", "Nb", "Nb", "Nb", "Nb", "Nb", "Nb", "Nb", "Nb", "Nb", "Nb", "Nb", "Nb", "Nb", "Nb", "Nb", "Nb", "Nb", "Nb", "Nb", "Nb", "Nb", "Nb", "Nb", "Nb", "Nb", "Nb", "Nb", "Nb", "Nb", "Nb", "Nb", "Nb"], "cartesian_positions_angstrom": [[-7.168, 5.249, -13.793], [-4.564, 3.438, -13.798], [-2.639, 6.162, -13.762], [-5.25, 8.0, -13.754], [-1.988, 1.618, -13.714], [-0.064, 4.356, -13.717], [-4.965, 5.77, -12.12], [-2.287, 3.826, -12.074], [-2.86, 8.347, -11.935], [2.159, 4.902, -11.91], [-0.37, 6.695, -11.883], [0.236, 1.993, -11.788], [-3.302, 10.575, -11.177], [-4.483, 3.603, -11.144], [-5.12, 8.102, -11.073], [-0.125, 4.322, -11.092], [-2.043, 1.688, -10.366], [-2.085, 6.919, -9.728], [-5.938, 6.835, -9.534], [-3.874, 5.404, -9.489], [0.096, 5.833, -9.274], [-1.932, 2.675, -7.903], [-2.06, 8.28, -7.728], [-3.841, 9.762, -7.874], [-5.657, 8.36, -7.621], [0.008, 4.104, -7.689], [-3.882, 4.013, -7.649], [-3.862, 5.483, -5.768], [-1.946, 6.854, -5.821], [-7.73, 5.436, -5.849], [-5.8, 6.845, -5.806], [-0.008, 5.503, -5.762], [-1.915, 1.379, -5.874], [-1.935, 8.208, -3.869], [-3.869, 4.104, -3.869], [1.935, 2.736, -3.869], [-3.869, 9.576, -3.869], [-1.935, 2.736, -3.869], [0.0, 4.104, -3.869], [-3.869, 5.472, -1.935], [-1.935, 6.84, -1.935], [-7.738, 5.472, -1.935], [-5.804, 6.84, -1.935], [0.0, 5.472, -1.935], [-1.935, 1.368, -1.935], [-1.935, 8.208, 0.0], [-3.869, 4.104, 0.0], [-5.804, 8.208, 0.0], [-3.869, 9.576, 0.0], [-1.935, 2.736, 0.0], [0.0, 4.104, 0.0], [-3.869, 5.472, 1.935], [-1.935, 6.84, 1.935], [-7.738, 5.472, 1.935], [-5.804, 6.84, 1.935], [0.0, 5.472, 1.935], [-1.935, 1.368, 1.935], [-1.935, 8.208, 3.869], [-3.869, 4.104, 3.869], [-5.804, 8.208, 3.869], [-3.869, 9.576, 3.869], [-1.935, 2.736, 3.869], [0.0, 4.104, 3.869], [-3.877, 5.486, 5.757], [-1.928, 6.85, 5.88], [-7.726, 5.465, 5.766], [-5.817, 6.84, 5.805], [-0.008, 5.467, 5.829], [-1.927, 1.357, 5.803], [-3.884, 9.494, 7.648], [-3.893, 4.09, 7.682], [0.003, 4.184, 7.849], [-5.865, 8.218, 7.72], [-1.899, 2.796, 7.659], [-1.958, 8.131, 7.916], [-3.782, 5.82, 9.267], [-3.829, 10.844, 9.525], [0.32, 4.942, 10.2], [1.81, 6.75, 9.549], [-5.96, 6.919, 9.704], [-2.059, 7.165, 10.312], [-4.614, 9.126, 11.094], [-4.061, 4.345, 11.09], [-1.316, 2.688, 11.088], [-4.288, 6.747, 11.835], [0.164, 7.502, 11.778], [0.944, 2.868, 11.899], [-1.797, 4.94, 11.872], [-1.163, 0.347, 12.104], [-2.376, 9.342, 12.007], [0.506, 5.312, 13.599], [-6.568, 6.235, 13.687], [-4.629, 8.98, 13.736], [-3.983, 4.428, 13.676], [-2.041, 7.168, 13.656], [-1.433, 2.595, 13.708], [-1.094, 0.332, 15.356], [-6.226, 3.991, 15.332], [-3.665, 2.144, 15.317], [0.852, 3.061, 15.327], [-4.291, 6.718, 15.335], [-1.707, 4.899, 15.284], [0.546, 5.38, 17.034], [-4.605, 9.022, 17.046], [-2.007, 7.204, 17.032], [-1.387, 2.642, 17.035], [-6.53, 6.299, 17.051], [-3.948, 4.472, 17.036], [-1.666, 4.966, 18.736], [0.901, 3.145, 18.731], [-4.241, 6.795, 18.727], [-3.605, 2.229, 18.734], [-1.035, 0.406, 18.721], [-6.18, 4.05, 18.72], [-3.897, 4.541, 20.448], [-1.334, 2.721, 20.44], [-6.48, 6.374, 20.41], [-1.966, 7.278, 20.452], [0.597, 5.458, 20.492], [-4.554, 9.085, 20.446]]}, "structure_relaxed_in_r2scan": {"lattice_angstrom": [[3.869, 5.472, 0.0], [-7.738, 5.472, 0.0], [-1.664, 0.642, 35.785]], "species": ["Nb", "Nb", "Nb", "Nb", "Nb", "Nb", "Nb", "Nb", "Nb", "Nb", "Nb", "Nb", "P", "P", "P", "P", "P", "P", "P", "Al", "Al", "Al", "Al", "P", "Al", "P", "P", "Al", "P", "Al", "P", "Al", "P", "Al", "P", "Al", "P", "Al", "P", "Al", "P", "Al", "P", "Al", "P", "Al", "P", "Al", "P", "Al", "P", "Al", "P", "Al", "P", "Al", "P", "Al", "P", "Al", "P", "Al", "P", "Al", "P", "Al", "P", "Al", "P", "P", "P", "P", "Al", "Al", "Al", "Al", "Al", "Al", "P", "P", "P", "P", "P", "P", "Nb", "Nb", "Nb", "Nb", "Nb", "Nb", "Nb", "Nb", "Nb", "Nb", "Nb", "Nb", "Nb", "Nb", "Nb", "Nb", "Nb", "Nb", "Nb", "Nb", "Nb", "Nb", "Nb", "Nb", "Nb", "Nb", "Nb", "Nb", "Nb", "Nb", "Nb", "Nb", "Nb", "Nb", "Nb", "Nb"], "cartesian_positions_angstrom": [[-7.148, 5.211, -13.819], [-4.536, 3.407, -13.777], [-2.624, 6.14, -13.765], [-5.247, 7.938, -13.782], [-1.972, 1.544, -13.69], [-0.047, 4.32, -13.735], [-4.934, 5.73, -12.172], [-2.282, 3.81, -12.097], [-2.876, 8.332, -11.877], [2.176, 4.792, -11.972], [-0.398, 6.695, -11.919], [0.219, 1.967, -11.741], [-3.284, 10.58, -11.194], [-4.467, 3.597, -11.093], [-5.148, 8.004, -11.106], [-0.114, 4.313, -11.119], [-2.05, 1.678, -10.398], [-2.126, 6.905, -9.71], [-5.955, 6.819, -9.487], [-3.925, 5.385, -9.474], [0.007, 5.806, -9.336], [-1.91, 2.709, -7.947], [-2.069, 8.282, -7.726], [-3.848, 9.768, -7.868], [-5.66, 8.36, -7.629], [0.025, 4.136, -7.693], [-3.881, 4.005, -7.626], [-3.867, 5.487, -5.771], [-1.947, 6.854, -5.814], [-7.737, 5.444, -5.852], [-5.806, 6.848, -5.794], [0.001, 5.514, -5.767], [-1.913, 1.397, -5.889], [-1.935, 8.208, -3.869], [-3.869, 4.104, -3.869], [1.935, 2.736, -3.869], [-3.869, 9.576, -3.869], [-1.935, 2.736, -3.869], [0.0, 4.104, -3.869], [-3.869, 5.472, -1.935], [-1.935, 6.84, -1.935], [-7.738, 5.472, -1.935], [-5.804, 6.84, -1.935], [0.0, 5.472, -1.935], [-1.935, 1.368, -1.935], [-1.935, 8.208, 0.0], [-3.869, 4.104, 0.0], [-5.804, 8.208, 0.0], [-3.869, 9.576, 0.0], [-1.935, 2.736, 0.0], [0.0, 4.104, 0.0], [-3.869, 5.472, 1.935], [-1.935, 6.84, 1.935], [-7.738, 5.472, 1.935], [-5.804, 6.84, 1.935], [0.0, 5.472, 1.935], [-1.935, 1.368, 1.935], [-1.935, 8.208, 3.869], [-3.869, 4.104, 3.869], [-5.804, 8.208, 3.869], [-3.869, 9.576, 3.869], [-1.935, 2.736, 3.869], [0.0, 4.104, 3.869], [-3.864, 5.496, 5.762], [-1.924, 6.87, 5.891], [-7.72, 5.477, 5.773], [-5.808, 6.852, 5.801], [-0.008, 5.479, 5.845], [-1.924, 1.372, 5.808], [-3.867, 9.521, 7.649], [-3.868, 4.112, 7.682], [0.007, 4.203, 7.865], [-5.854, 8.246, 7.716], [-1.887, 2.807, 7.685], [-1.936, 8.164, 7.955], [-3.83, 5.805, 9.304], [-3.816, 10.861, 9.547], [0.298, 4.971, 10.212], [1.83, 6.757, 9.557], [-5.944, 6.935, 9.668], [-2.065, 7.178, 10.32], [-4.63, 9.163, 11.074], [-4.081, 4.368, 11.099], [-1.335, 2.711, 11.07], [-4.294, 6.805, 11.833], [0.164, 7.523, 11.752], [0.936, 2.825, 11.884], [-1.817, 4.925, 11.903], [-1.157, 0.378, 12.105], [-2.393, 9.36, 12.028], [0.512, 5.311, 13.601], [-6.552, 6.252, 13.692], [-4.62, 9.003, 13.716], [-3.964, 4.433, 13.665], [-2.011, 7.16, 13.642], [-1.425, 2.583, 13.698], [-1.079, 0.317, 15.355], [-6.191, 3.971, 15.308], [-3.648, 2.119, 15.312], [0.87, 3.047, 15.323], [-4.265, 6.723, 15.32], [-1.684, 4.883, 15.281], [0.546, 5.345, 17.007], [-4.592, 8.996, 16.997], [-1.997, 7.185, 16.994], [-1.387, 2.605, 16.985], [-6.506, 6.273, 17.021], [-3.943, 4.44, 16.996], [-1.691, 4.898, 18.705], [0.877, 3.081, 18.697], [-4.252, 6.75, 18.69], [-3.63, 2.163, 18.704], [-1.054, 0.347, 18.691], [-6.177, 4.008, 18.692], [-3.926, 4.454, 20.414], [-1.398, 2.639, 20.367], [-6.523, 6.301, 20.337], [-2.01, 7.22, 20.404], [0.546, 5.361, 20.412], [-4.581, 9.024, 20.374]]}}, {"contact_face": "(110)", "contact_strains_percent": [1.5, 1.5], "area_angstrom2": 63.5, "formula": "Al39Nb48P43", "electron_barrier_eV": 0.51, "hole_barrier_eV": 1.75, "interface_energy_J_per_m2": 0.58, "k_mesh": [4, 4, 1], "largest_force_eV_per_angstrom": 0.221, "relaxation_settled": true, "thickest_mixed_layer_angstrom": 1.2, "contact_atoms": 48, "contact_atoms_over_3.6_angstrom_from_the_semiconductors": 27, "structure_from_the_learned_potential": {"lattice_angstrom": [[3.869, 5.472, 0.0], [-7.738, 5.472, 0.0], [-2.686, -0.244, 39.581]], "species": ["Nb", "Nb", "Nb", "Nb", "Nb", "Nb", "Nb", "Nb", "P", "Nb", "Nb", "Nb", "Nb", "Nb", "Nb", "Nb", "P", "P", "Al", "P", "P", "P", "Al", "Al", "Al", "Al", "Al", "P", "P", "P", "Al", "P", "Al", "P", "Al", "P", "Al", "P", "Al", "P", "Al", "P", "Al", "P", "Al", "P", "Al", "P", "Al", "P", "Al", "P", "Al", "P", "Al", "P", "Al", "P", "Al", "P", "Al", "P", "Al", "P", "Al", "P", "Al", "P", "Al", "P", "Al", "P", "P", "P", "P", "Al", "Al", "Al", "Al", "Al", "P", "Al", "P", "P", "Al", "P", "P", "P", "Al", "Al", "Nb", "Al", "Al", "Al", "P", "P", "P", "P", "Nb", "Nb", "Nb", "Nb", "Nb", "Nb", "Nb", "Nb", "Nb", "Nb", "Nb", "Nb", "Nb", "Nb", "Nb", "Nb", "Nb", "Nb", "Nb", "Nb", "Nb", "Nb", "Nb", "Nb", "Nb", "Nb", "Nb", "Nb", "Nb", "Nb", "Nb", "Nb"], "cartesian_positions_angstrom": [[-4.773, 3.91, -14.648], [1.081, 4.12, -14.471], [-5.596, 6.701, -14.459], [-1.765, 4.041, -14.53], [0.164, 6.799, -14.333], [-2.744, 6.758, -14.433], [-0.761, 1.304, -14.198], [-3.856, 9.398, -14.078], [-3.589, 4.893, -12.778], [1.776, 5.514, -11.883], [1.36, 2.762, -12.124], [-6.102, 5.504, -12.019], [-1.256, 5.684, -12.091], [-2.189, 2.854, -11.932], [-1.422, 8.43, -11.977], [-3.832, 6.998, -11.534], [-4.068, 9.394, -11.516], [-0.174, 3.954, -10.811], [-3.831, 4.528, -10.182], [-5.799, 6.948, -9.855], [-1.941, 7.024, -9.827], [1.964, 6.967, -9.698], [3.877, 5.539, -9.608], [-0.015, 5.736, -9.334], [-1.942, 2.782, -7.68], [-5.812, 8.195, -7.792], [-1.91, 8.227, -7.758], [-3.869, 9.555, -7.766], [-3.858, 4.144, -7.806], [0.005, 4.121, -7.62], [-3.865, 5.479, -5.824], [-1.934, 6.852, -5.826], [-7.735, 5.453, -5.808], [-5.807, 6.836, -5.846], [0.004, 5.502, -5.728], [-1.921, 1.363, -5.799], [-1.935, 8.208, -3.869], [-3.869, 4.104, -3.869], [1.935, 2.736, -3.869], [-3.869, 9.576, -3.869], [-1.935, 2.736, -3.869], [0.0, 4.104, -3.869], [-3.869, 5.472, -1.935], [-1.935, 6.84, -1.935], [-7.738, 5.472, -1.935], [-5.804, 6.84, -1.935], [0.0, 5.472, -1.935], [-1.935, 1.368, -1.935], [-1.935, 8.208, 0.0], [-3.869, 4.104, 0.0], [-5.804, 8.208, 0.0], [-3.869, 9.576, 0.0], [-1.935, 2.736, 0.0], [0.0, 4.104, 0.0], [-3.869, 5.472, 1.935], [-1.935, 6.84, 1.935], [-7.738, 5.472, 1.935], [-5.804, 6.84, 1.935], [0.0, 5.472, 1.935], [-1.935, 1.368, 1.935], [-1.935, 8.208, 3.869], [-3.869, 4.104, 3.869], [-5.804, 8.208, 3.869], [-3.869, 9.576, 3.869], [-1.935, 2.736, 3.869], [0.0, 4.104, 3.869], [-3.862, 5.477, 5.789], [-1.935, 6.853, 5.832], [-7.741, 5.462, 5.798], [-5.808, 6.825, 5.784], [-0.014, 5.471, 5.801], [-1.939, 1.353, 5.812], [-3.878, 9.56, 7.74], [-3.851, 4.104, 7.724], [-0.025, 4.089, 7.744], [-5.818, 8.213, 7.682], [-1.948, 2.706, 7.747], [-1.923, 8.219, 7.776], [-3.906, 10.921, 9.667], [-3.838, 5.523, 9.601], [-5.826, 6.778, 9.558], [-0.034, 5.445, 9.675], [1.889, 6.802, 9.71], [-1.919, 6.888, 9.776], [-5.714, 8.118, 11.456], [-3.924, 9.587, 11.612], [-0.055, 4.021, 11.618], [-3.872, 4.232, 11.552], [-2.027, 2.729, 11.619], [-1.884, 8.288, 11.738], [0.596, 2.13, 13.683], [2.677, 4.769, 13.704], [-3.895, 5.164, 13.711], [-0.559, 4.972, 13.728], [-4.656, 7.661, 14.257], [-1.954, 1.82, 13.851], [-1.323, 7.387, 13.904], [-6.467, 5.188, 14.286], [-3.611, 9.124, 15.987], [1.225, 3.676, 15.812], [-4.68, 3.616, 15.794], [0.346, 6.452, 15.707], [-1.727, 3.621, 15.744], [-0.609, 0.907, 15.924], [-5.532, 6.406, 16.206], [-2.672, 6.37, 15.733], [2.151, 5.054, 18.188], [-1.634, 7.718, 18.133], [-2.649, 2.294, 18.106], [0.221, 2.339, 18.24], [-6.522, 4.995, 18.347], [-0.725, 5.033, 18.128], [-4.556, 7.784, 18.339], [-3.569, 4.991, 18.197], [1.191, 3.709, 20.551], [-5.536, 6.406, 20.557], [-2.582, 6.383, 20.516], [-1.67, 3.676, 20.509], [-0.734, 0.961, 20.536], [-3.604, 9.143, 20.536], [-4.53, 3.644, 20.509], [0.277, 6.407, 20.522], [0.267, 2.354, 22.902], [-6.492, 5.073, 22.77], [-3.538, 5.085, 22.83], [-2.58, 2.316, 22.883], [2.185, 5.064, 22.872], [-4.574, 7.788, 22.775], [-1.6, 7.789, 22.844], [-0.639, 5.096, 22.92]]}, "structure_relaxed_in_r2scan": {"lattice_angstrom": [[3.869, 5.472, 0.0], [-7.738, 5.472, 0.0], [-2.748, -0.16, 39.521]], "species": ["Nb", "Nb", "Nb", "Nb", "Nb", "Nb", "Nb", "Nb", "P", "Nb", "Nb", "Nb", "Nb", "Nb", "Nb", "Nb", "P", "P", "Al", "P", "P", "P", "Al", "Al", "Al", "Al", "Al", "P", "P", "P", "Al", "P", "Al", "P", "Al", "P", "Al", "P", "Al", "P", "Al", "P", "Al", "P", "Al", "P", "Al", "P", "Al", "P", "Al", "P", "Al", "P", "Al", "P", "Al", "P", "Al", "P", "Al", "P", "Al", "P", "Al", "P", "Al", "P", "Al", "P", "Al", "P", "P", "P", "P", "Al", "Al", "Al", "Al", "Al", "P", "Al", "P", "P", "Al", "P", "P", "P", "Al", "Al", "Nb", "Al", "Al", "Al", "P", "P", "P", "P", "Nb", "Nb", "Nb", "Nb", "Nb", "Nb", "Nb", "Nb", "Nb", "Nb", "Nb", "Nb", "Nb", "Nb", "Nb", "Nb", "Nb", "Nb", "Nb", "Nb", "Nb", "Nb", "Nb", "Nb", "Nb", "Nb", "Nb", "Nb", "Nb", "Nb", "Nb", "Nb"], "cartesian_positions_angstrom": [[-4.743, 3.871, -14.651], [1.096, 4.098, -14.49], [-5.558, 6.657, -14.424], [-1.744, 4.006, -14.558], [0.161, 6.776, -14.397], [-2.755, 6.727, -14.48], [-0.74, 1.268, -14.235], [-3.797, 9.379, -14.118], [-3.58, 4.912, -12.807], [1.7, 5.545, -11.939], [1.328, 2.724, -12.17], [-6.037, 5.389, -11.978], [-1.259, 5.642, -12.129], [-2.16, 2.864, -11.946], [-1.295, 8.324, -11.94], [-3.814, 7.054, -11.58], [-4.172, 9.455, -11.573], [-0.183, 3.91, -10.798], [-3.777, 4.585, -10.167], [-5.839, 6.971, -9.922], [-1.952, 6.986, -9.839], [1.951, 6.927, -9.711], [3.86, 5.506, -9.66], [-0.022, 5.689, -9.347], [-1.946, 2.759, -7.706], [-5.83, 8.183, -7.829], [-1.928, 8.218, -7.786], [-3.884, 9.556, -7.776], [-3.865, 4.121, -7.799], [-0.006, 4.117, -7.593], [-3.871, 5.474, -5.839], [-1.945, 6.861, -5.825], [-7.736, 5.452, -5.823], [-5.809, 6.841, -5.848], [-0.005, 5.509, -5.729], [-1.923, 1.364, -5.796], [-1.935, 8.208, -3.869], [-3.869, 4.104, -3.869], [1.935, 2.736, -3.869], [-3.869, 9.576, -3.869], [-1.935, 2.736, -3.869], [0.0, 4.104, -3.869], [-3.869, 5.472, -1.935], [-1.935, 6.84, -1.935], [-7.738, 5.472, -1.935], [-5.804, 6.84, -1.935], [0.0, 5.472, -1.935], [-1.935, 1.368, -1.935], [-1.935, 8.208, 0.0], [-3.869, 4.104, 0.0], [-5.804, 8.208, 0.0], [-3.869, 9.576, 0.0], [-1.935, 2.736, 0.0], [0.0, 4.104, 0.0], [-3.869, 5.472, 1.935], [-1.935, 6.84, 1.935], [-7.738, 5.472, 1.935], [-5.804, 6.84, 1.935], [0.0, 5.472, 1.935], [-1.935, 1.368, 1.935], [-1.935, 8.208, 3.869], [-3.869, 4.104, 3.869], [-5.804, 8.208, 3.869], [-3.869, 9.576, 3.869], [-1.935, 2.736, 3.869], [0.0, 4.104, 3.869], [-3.863, 5.475, 5.802], [-1.933, 6.855, 5.832], [-7.741, 5.463, 5.806], [-5.809, 6.833, 5.788], [-0.014, 5.466, 5.813], [-1.94, 1.357, 5.809], [-3.871, 9.557, 7.734], [-3.853, 4.112, 7.739], [-0.024, 4.094, 7.755], [-5.816, 8.212, 7.706], [-1.95, 2.712, 7.753], [-1.919, 8.212, 7.795], [-3.901, 10.918, 9.666], [-3.824, 5.531, 9.631], [-5.824, 6.781, 9.575], [-0.034, 5.446, 9.702], [1.9, 6.791, 9.688], [-1.914, 6.901, 9.794], [-5.708, 8.142, 11.464], [-3.937, 9.609, 11.611], [-0.035, 4.014, 11.616], [-3.861, 4.171, 11.529], [-2.004, 2.709, 11.592], [-1.908, 8.299, 11.785], [0.631, 2.09, 13.687], [2.79, 4.808, 13.73], [-3.43, 4.691, 13.769], [-0.495, 4.974, 13.734], [-4.678, 7.786, 14.298], [-1.926, 1.955, 13.867], [-1.326, 7.439, 13.957], [-6.427, 5.197, 14.337], [-3.611, 9.18, 16.058], [1.249, 3.749, 15.825], [-4.654, 3.662, 15.873], [0.37, 6.499, 15.718], [-1.684, 3.669, 15.776], [-0.604, 0.961, 15.934], [-5.482, 6.449, 16.206], [-2.65, 6.393, 15.792], [2.135, 5.127, 18.205], [-1.618, 7.774, 18.206], [-2.646, 2.344, 18.166], [0.215, 2.396, 18.266], [-6.516, 5.07, 18.35], [-0.725, 5.098, 18.18], [-4.571, 7.843, 18.362], [-3.56, 5.05, 18.238], [1.152, 3.767, 20.527], [-5.56, 6.458, 20.531], [-2.588, 6.429, 20.485], [-1.682, 3.708, 20.501], [-0.781, 1.031, 20.525], [-3.635, 9.214, 20.508], [-4.533, 3.687, 20.485], [0.262, 6.455, 20.525], [0.228, 2.393, 22.846], [-6.534, 5.124, 22.706], [-3.571, 5.123, 22.769], [-2.606, 2.368, 22.824], [2.142, 5.122, 22.81], [-4.605, 7.852, 22.721], [-1.625, 7.839, 22.779], [-0.682, 5.128, 22.869]]}}, {"contact_face": "(110)", "contact_strains_percent": [-0.1, -0.1], "area_angstrom2": 84.7, "formula": "Al56Nb69P57", "electron_barrier_eV": 0.46, "hole_barrier_eV": 1.8, "interface_energy_J_per_m2": 0.63, "k_mesh": [6, 2, 1], "largest_force_eV_per_angstrom": 0.053, "relaxation_settled": true, "thickest_mixed_layer_angstrom": 0.8, "contact_atoms": 69, "contact_atoms_over_3.6_angstrom_from_the_semiconductors": 44, "structure_from_the_learned_potential": {"lattice_angstrom": [[0.0, 5.472, 0.0], [-15.477, 0.0, 0.0], [-0.047, -1.788, 41.694]], "species": ["Nb", "Nb", "Nb", "Nb", "Nb", "Nb", "Nb", "Nb", "Nb", "Nb", "Nb", "Nb", "Nb", "Nb", "Nb", "Nb", "Nb", "Nb", "Nb", "Nb", "Nb", "Nb", "P", "P", "P", "Al", "Al", "P", "Nb", "Al", "Al", "Nb", "Al", "Al", "P", "Al", "Al", "P", "P", "P", "P", "P", "P", "P", "Al", "Al", "Al", "Al", "Al", "Al", "Al", "Al", "P", "P", "P", "P", "Al", "P", "Al", "P", "Al", "P", "Al", "P", "Al", "P", "Al", "P", "Al", "P", "Al", "P", "Al", "P", "Al", "P", "Al", "P", "Al", "P", "Al", "P", "Al", "P", "Al", "P", "Al", "P", "Al", "P", "Al", "P", "Al", "P", "Al", "P", "Al", "P", "Al", "P", "Al", "P", "Al", "P", "Al", "P", "Al", "P", "Al", "P", "Al", "P", "P", "P", "P", "Al", "P", "Al", "Al", "Al", "Al", "Al", "P", "P", "P", "Al", "Al", "P", "Al", "P", "Nb", "Al", "Al", "Al", "P", "P", "P", "P", "Nb", "Nb", "Nb", "Nb", "Nb", "Nb", "Nb", "Nb", "Nb", "Nb", "Nb", "Nb", "Nb", "Nb", "Nb", "Nb", "Nb", "Nb", "Nb", "Nb", "Nb", "Nb", "Nb", "Nb", "Nb", "Nb", "Nb", "Nb", "Nb", "Nb", "Nb", "Nb", "Nb", "Nb", "Nb", "Nb", "Nb", "Nb", "Nb", "Nb", "Nb", "Nb", "Nb", "Nb"], "cartesian_positions_angstrom": [[-6.684, 0.288, -18.462], [-5.208, 3.314, -18.442], [-8.123, 2.8, -18.38], [-3.75, 0.847, -18.331], [-9.545, 5.319, -18.294], [-12.304, 4.826, -18.217], [-13.698, 1.808, -18.164], [-15.114, 4.269, -18.156], [-2.378, 3.791, -18.189], [-10.921, 2.342, -18.196], [-0.992, 1.333, -18.102], [-5.939, 1.806, -16.239], [-4.554, 4.886, -16.111], [-7.362, 4.247, -16.109], [-14.339, 0.219, -15.876], [-8.687, 1.247, -15.958], [-13.042, 3.254, -15.844], [-1.735, 5.347, -15.783], [-11.519, 0.908, -15.769], [-10.173, 3.835, -15.802], [-3.184, 2.413, -15.75], [-0.378, 2.795, -15.583], [-5.408, 3.339, -14.395], [-10.13, 2.093, -13.977], [-13.601, 1.655, -13.897], [-6.562, 0.311, -13.965], [-12.298, 4.835, -13.797], [-1.837, 1.581, -13.662], [-7.714, 2.79, -13.714], [-3.614, 5.323, -13.664], [-0.124, 5.234, -13.569], [-9.329, 5.217, -13.519], [-13.526, 2.702, -11.705], [-5.792, 2.703, -11.756], [-11.576, 4.154, -11.634], [-9.704, 2.648, -11.592], [-1.922, 2.738, -11.566], [-7.843, 4.173, -11.597], [-3.843, 4.138, -11.592], [-15.445, 4.098, -11.533], [-13.532, 1.387, -9.724], [-5.786, 1.401, -9.731], [-1.924, 1.358, -9.659], [-9.686, 1.32, -9.659], [-11.634, 5.466, -9.65], [-15.46, 5.487, -9.623], [-3.866, 5.479, -9.65], [-7.702, 5.487, -9.635], [-13.541, 2.737, -7.747], [-5.79, 2.732, -7.749], [-9.669, 2.742, -7.732], [-1.931, 2.744, -7.726], [-11.61, 4.097, -7.738], [-7.726, 4.098, -7.736], [-15.467, 4.104, -7.72], [-3.865, 4.107, -7.732], [-11.607, 0.002, -5.794], [-13.539, 1.368, -5.82], [-7.732, 0.002, -5.793], [-9.67, 1.366, -5.813], [-3.868, 0.002, -5.791], [-5.8, 1.368, -5.817], [0.003, 0.006, -5.785], [-1.931, 1.368, -5.808], [-9.673, 2.736, -3.869], [-11.608, 4.104, -3.869], [-5.804, 2.736, -3.869], [-7.738, 4.104, -3.869], [-1.935, 2.736, -3.869], [-3.869, 4.104, -3.869], [-13.542, 2.736, -3.869], [0.0, 4.104, -3.869], [-7.738, 0.0, -1.935], [-9.673, 1.368, -1.935], [-3.869, 0.0, -1.935], [-5.804, 1.368, -1.935], [0.0, 0.0, -1.935], [-1.935, 1.368, -1.935], [-11.608, 0.0, -1.935], [-13.542, 1.368, -1.935], [-5.804, 2.736, 0.0], [-7.738, 4.104, 0.0], [-1.935, 2.736, 0.0], [-3.869, 4.104, 0.0], [-13.542, 2.736, 0.0], [0.0, 4.104, 0.0], [-9.673, 2.736, 0.0], [-11.608, 4.104, 0.0], [-3.869, 0.0, 1.935], [-5.804, 1.368, 1.935], [0.0, 0.0, 1.935], [-1.935, 1.368, 1.935], [-11.608, 0.0, 1.935], [-13.542, 1.368, 1.935], [-7.738, 0.0, 1.935], [-9.673, 1.368, 1.935], [-1.935, 2.736, 3.869], [-3.869, 4.104, 3.869], [-13.542, 2.736, 3.869], [0.0, 4.104, 3.869], [-9.673, 2.736, 3.869], [-11.608, 4.104, 3.869], [-5.804, 2.736, 3.869], [-7.738, 4.104, 3.869], [-0.008, 0.01, 5.775], [-1.954, 1.365, 5.805], [-11.61, -0.016, 5.794], [-13.54, 1.34, 5.766], [-7.73, -0.01, 5.81], [-9.673, 1.339, 5.786], [-3.881, -0.016, 5.829], [-5.8, 1.378, 5.849], [-15.447, 4.083, 7.685], [-7.773, 4.06, 7.758], [-11.633, 4.064, 7.728], [-1.924, 2.788, 7.685], [-3.866, 4.152, 7.858], [-9.716, 2.715, 7.682], [-13.539, 2.695, 7.666], [-5.798, 2.761, 7.778], [-15.438, 5.413, 9.613], [-7.859, 5.446, 9.662], [-1.821, 1.426, 9.592], [-9.789, 1.321, 9.578], [-13.514, 1.319, 9.582], [-11.64, 5.345, 9.704], [-3.795, 5.607, 9.81], [-5.97, 1.442, 9.776], [-13.564, 2.486, 11.609], [-15.265, 4.303, 11.726], [-5.622, 5.283, 11.803], [-1.306, 2.222, 11.742], [-6.812, 2.481, 11.819], [-10.148, 2.018, 11.774], [-8.108, 4.712, 11.961], [-11.558, 4.313, 11.92], [-3.236, 0.423, 12.42], [-4.519, 3.204, 12.458], [-13.779, 5.499, 13.605], [-1.11, 5.118, 13.803], [-9.458, 3.555, 13.77], [-8.108, 1.028, 13.818], [-15.155, 2.588, 13.845], [-10.961, 0.469, 13.847], [-12.279, 2.906, 13.911], [-5.286, 1.476, 14.062], [-6.648, 3.998, 14.095], [-2.527, 2.131, 14.109], [-3.86, 4.553, 14.369], [-14.411, 4.053, 16.157], [-8.88, 5.004, 16.237], [-13.07, 1.498, 16.194], [-0.32, 1.044, 16.253], [-11.652, 4.5, 16.177], [-10.256, 2.02, 16.24], [-7.489, 2.515, 16.319], [-1.677, 3.559, 16.394], [-6.06, 5.497, 16.442], [-3.109, 0.586, 16.514], [-4.62, 2.976, 16.531], [-10.996, 0.524, 18.63], [-9.609, 3.515, 18.644], [-8.211, 1.034, 18.655], [-13.728, 5.503, 18.628], [-12.363, 3.014, 18.629], [-0.984, 4.996, 18.714], [-15.085, 2.516, 18.666], [-3.84, 4.492, 18.768], [-2.398, 2.012, 18.761], [-6.773, 4.012, 18.7], [-5.316, 1.51, 18.737], [-11.687, 4.51, 21.055], [-10.314, 2.031, 21.048], [-8.903, 5.024, 21.013], [-14.42, 4.002, 21.094], [-13.062, 1.519, 21.084], [-1.694, 3.485, 21.118], [-0.322, 1.005, 21.131], [-4.55, 3.001, 21.027], [-3.108, 0.497, 21.083], [-7.475, 2.526, 20.979], [-6.012, 5.5, 20.986]]}, "structure_relaxed_in_r2scan": {"lattice_angstrom": [[0.0, 5.472, 0.0], [-15.477, 0.0, 0.0], [-0.067, -1.826, 41.597]], "species": ["Nb", "Nb", "Nb", "Nb", "Nb", "Nb", "Nb", "Nb", "Nb", "Nb", "Nb", "Nb", "Nb", "Nb", "Nb", "Nb", "Nb", "Nb", "Nb", "Nb", "Nb", "Nb", "P", "P", "P", "Al", "Al", "P", "Nb", "Al", "Al", "Nb", "Al", "Al", "P", "Al", "Al", "P", "P", "P", "P", "P", "P", "P", "Al", "Al", "Al", "Al", "Al", "Al", "Al", "Al", "P", "P", "P", "P", "Al", "P", "Al", "P", "Al", "P", "Al", "P", "Al", "P", "Al", "P", "Al", "P", "Al", "P", "Al", "P", "Al", "P", "Al", "P", "Al", "P", "Al", "P", "Al", "P", "Al", "P", "Al", "P", "Al", "P", "Al", "P", "Al", "P", "Al", "P", "Al", "P", "Al", "P", "Al", "P", "Al", "P", "Al", "P", "Al", "P", "Al", "P", "Al", "P", "P", "P", "P", "Al", "P", "Al", "Al", "Al", "Al", "Al", "P", "P", "P", "Al", "Al", "P", "Al", "P", "Nb", "Al", "Al", "Al", "P", "P", "P", "P", "Nb", "Nb", "Nb", "Nb", "Nb", "Nb", "Nb", "Nb", "Nb", "Nb", "Nb", "Nb", "Nb", "Nb", "Nb", "Nb", "Nb", "Nb", "Nb", "Nb", "Nb", "Nb", "Nb", "Nb", "Nb", "Nb", "Nb", "Nb", "Nb", "Nb", "Nb", "Nb", "Nb", "Nb", "Nb", "Nb", "Nb", "Nb", "Nb", "Nb", "Nb", "Nb", "Nb", "Nb"], "cartesian_positions_angstrom": [[-6.65, 0.354, -18.464], [-5.188, 3.371, -18.46], [-8.09, 2.881, -18.38], [-3.74, 0.858, -18.357], [-9.535, 5.411, -18.271], [-12.331, 4.843, -18.185], [-13.715, 1.796, -18.153], [-15.111, 4.232, -18.14], [-2.363, 3.775, -18.201], [-10.944, 2.412, -18.161], [-0.982, 1.294, -18.119], [-5.933, 1.869, -16.236], [-4.561, 4.972, -16.119], [-7.359, 4.297, -16.106], [-14.35, 0.154, -15.851], [-8.679, 1.292, -15.982], [-13.057, 3.235, -15.795], [-1.736, 5.352, -15.783], [-11.544, 0.922, -15.783], [-10.17, 3.871, -15.817], [-3.168, 2.483, -15.741], [-0.384, 2.78, -15.567], [-5.416, 3.396, -14.392], [-10.145, 2.106, -14.017], [-13.598, 1.593, -13.864], [-6.5, 0.355, -13.934], [-12.265, 4.835, -13.774], [-1.863, 1.575, -13.667], [-7.725, 2.78, -13.725], [-3.58, 5.246, -13.646], [-0.158, 5.236, -13.557], [-9.319, 5.261, -13.544], [-13.534, 2.692, -11.725], [-5.798, 2.657, -11.783], [-11.587, 4.129, -11.61], [-9.707, 2.651, -11.617], [-1.926, 2.716, -11.584], [-7.84, 4.176, -11.642], [-3.849, 4.085, -11.58], [-15.456, 4.076, -11.539], [-13.543, 1.381, -9.724], [-5.796, 1.386, -9.736], [-1.929, 1.343, -9.663], [-9.686, 1.328, -9.67], [-11.637, 5.471, -9.658], [-15.464, 5.471, -9.641], [-3.872, 5.464, -9.668], [-7.713, 5.476, -9.671], [-13.544, 2.729, -7.759], [-5.798, 2.722, -7.768], [-9.673, 2.738, -7.75], [-1.936, 2.735, -7.742], [-11.613, 4.096, -7.739], [-7.732, 4.097, -7.749], [-15.473, 4.098, -7.721], [-3.874, 4.1, -7.735], [-11.608, -0.001, -5.805], [-13.54, 1.368, -5.814], [-7.735, -0.004, -5.809], [-9.671, 1.368, -5.812], [-3.873, -0.002, -5.805], [-5.806, 1.37, -5.814], [0.001, 0.001, -5.798], [-1.936, 1.367, -5.804], [-9.673, 2.736, -3.869], [-11.608, 4.104, -3.869], [-5.804, 2.736, -3.869], [-7.738, 4.104, -3.869], [-1.935, 2.736, -3.869], [-3.869, 4.104, -3.869], [-13.542, 2.736, -3.869], [0.0, 4.104, -3.869], [-7.738, 0.0, -1.935], [-9.673, 1.368, -1.935], [-3.869, 0.0, -1.935], [-5.804, 1.368, -1.935], [0.0, 0.0, -1.935], [-1.935, 1.368, -1.935], [-11.608, 0.0, -1.935], [-13.542, 1.368, -1.935], [-5.804, 2.736, 0.0], [-7.738, 4.104, 0.0], [-1.935, 2.736, 0.0], [-3.869, 4.104, 0.0], [-13.542, 2.736, 0.0], [0.0, 4.104, 0.0], [-9.673, 2.736, 0.0], [-11.608, 4.104, 0.0], [-3.869, 0.0, 1.935], [-5.804, 1.368, 1.935], [0.0, 0.0, 1.935], [-1.935, 1.368, 1.935], [-11.608, 0.0, 1.935], [-13.542, 1.368, 1.935], [-7.738, 0.0, 1.935], [-9.673, 1.368, 1.935], [-1.935, 2.736, 3.869], [-3.869, 4.104, 3.869], [-13.542, 2.736, 3.869], [0.0, 4.104, 3.869], [-9.673, 2.736, 3.869], [-11.608, 4.104, 3.869], [-5.804, 2.736, 3.869], [-7.738, 4.104, 3.869], [-0.013, 0.012, 5.791], [-1.958, 1.374, 5.808], [-11.613, -0.012, 5.807], [-13.545, 1.346, 5.765], [-7.737, -0.005, 5.823], [-9.677, 1.349, 5.785], [-3.885, -0.012, 5.838], [-5.806, 1.384, 5.843], [-15.454, 4.094, 7.701], [-7.777, 4.074, 7.762], [-11.64, 4.072, 7.732], [-1.93, 2.793, 7.707], [-3.88, 4.159, 7.848], [-9.72, 2.722, 7.699], [-13.544, 2.699, 7.682], [-5.811, 2.76, 7.79], [-15.444, 5.43, 9.638], [-7.863, 5.435, 9.688], [-1.829, 1.43, 9.615], [-9.786, 1.316, 9.581], [-13.514, 1.318, 9.589], [-11.639, 5.343, 9.731], [-3.81, 5.62, 9.793], [-5.988, 1.44, 9.766], [-13.577, 2.481, 11.614], [-15.267, 4.307, 11.728], [-5.589, 5.276, 11.804], [-1.322, 2.297, 11.752], [-6.805, 2.486, 11.821], [-10.158, 2.01, 11.776], [-8.065, 4.727, 11.985], [-11.525, 4.305, 11.908], [-3.221, 0.47, 12.455], [-4.497, 3.195, 12.446], [-13.761, 5.479, 13.614], [-1.073, 5.152, 13.827], [-9.427, 3.565, 13.773], [-8.106, 1.046, 13.862], [-15.114, 2.601, 13.862], [-10.968, 0.454, 13.844], [-12.261, 2.868, 13.889], [-5.274, 1.487, 14.079], [-6.626, 4.003, 14.102], [-2.475, 2.15, 14.168], [-3.823, 4.544, 14.375], [-14.361, 4.03, 16.172], [-8.892, 5.041, 16.261], [-13.034, 1.489, 16.194], [-0.275, 1.004, 16.263], [-11.64, 4.501, 16.203], [-10.269, 2.037, 16.248], [-7.503, 2.553, 16.328], [-1.652, 3.511, 16.419], [-6.056, 5.519, 16.466], [-3.11, 0.538, 16.53], [-4.596, 2.982, 16.544], [-10.991, 0.574, 18.628], [-9.632, 3.594, 18.652], [-8.25, 1.109, 18.662], [-13.696, 5.499, 18.604], [-12.339, 3.021, 18.616], [-0.934, 4.919, 18.678], [-15.039, 2.48, 18.62], [-3.826, 4.431, 18.752], [-2.368, 1.918, 18.731], [-6.799, 4.054, 18.691], [-5.336, 1.506, 18.727], [-11.703, 4.555, 21.03], [-10.349, 2.098, 21.049], [-8.928, 5.112, 21.004], [-14.413, 3.959, 21.038], [-13.061, 1.523, 21.051], [-1.666, 3.392, 21.041], [-0.305, 0.94, 21.059], [-4.54, 2.962, 20.941], [-3.092, 0.419, 21.001], [-7.505, 2.601, 20.921], [-6.026, 5.518, 20.911]]}}], "notes_on_the_results": {"notes": ["in cells 1, 2 and 3 the two interfaces together are rich in the semiconductor's anions, as the search could choose among a face's endings and add atoms; a real contact with fewer to draw on could have another barrier", "the chemical potentials given are in the middle of the range that the two crystals allow; the search could add or remove atoms at those, as if from a reservoir, and the interface energy includes what that gained; had the two crystals been their only source, with pure elements left over, the same cells would give about 0.9 J/m², or less if those elements reacted in turn", "in 1 of its 4 cells the two crystals have mixed, so the interface isn't abrupt: the barrier there is that of the mixed layer found, and not of the contact's own crystal and face, and the interface energy includes the heat of that reaction, as far as this thin cell and short search let it go"]}, "run_times": ["structure search with the learned potential PET-MAD, 4 runs (82 to 182 atoms): 267 to 659 s each on 16 vCPUs (AMD EPYC, Intel Xeon).", "r²SCAN relaxation in our DFT code, 4 runs (82 to 182 atoms): 86 to 205 s each on 16 vCPUs (AMD EPYC, Intel Xeon).", "r²SCAN single point in our DFT code (82 atoms): 251 s on 16 vCPUs (AMD EPYC).", "r²SCAN single point in our DFT code, 3 runs (120 to 182 atoms): 93 to 184 s each on 16 vCPUs (AMD EPYC)."]}